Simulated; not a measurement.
{"series": "Core levels after adsorption of OH on the close-packed faces of bare metals", "what_changes": "the metal", "about": "These values are gathered from the members' own records, and the series may have further members that aren't given here. A pair of members is compared in the methods that have both. The methods disagree on it if two put it in opposite orders, each by more than any stated margin, and it's otherwise too close to tell if one is within that margin. Signs are counted likewise. A percentage is null where the mean size is within the margin. Agreement between methods doesn't show that they're right.", "quantities": [{"quantity": "O 1s binding energy from the Fermi level, in eV", "methods_and_checks": ["Plane-wave PAW DFT in VASP 6.6.1, as the difference of total energies with and without a core hole, corrected on a surface for the hole's periodic images. Each functional takes the same structure, which r²SCAN+rVV10 in our DFT code relaxed, mostly from a learned potential's proposal. Each element's binding energies are tied to one measured line, so the functionals' agreement on their size shows little, and it's their changes between members that test them. The runs have a frozen core, and on our test molecules r²SCAN's 2p shifts of Al, Si, P and S were on average 6 to 7% larger than all-electron PySCF's, by up to 0.6 eV, and some metals' were off by as large a share or more. A small shift whose initial- and final-state parts nearly cancel can be off by a larger one. A member with unlike atoms of an element gives the sort that its note names. Unless the quantity names an element, that atom can be of another element from one member to the next, as the one that binds comes first. Outside metals each face has its own zero, its vacuum level, so a change of binding energy between faces includes that of their potentials, and spectra wouldn't show it as it stands. Members can differ in their site and coverage, and their own records have the known errors."], "members": [{"member": "bare Al(111)", "note": "1s of O in OH, bonded to H, and to 3 Al of the surface; its sort is unchecked against measurements", "r²SCAN": 533.18, "RPBE": 533.01, "PBEsol": 533.14}, {"member": "bare Co(0001)", "note": "1s of O in OH, bonded to H, and to 3 Co of the surface", "r²SCAN": 531.6, "RPBE": 531.67, "PBEsol": 531.81}, {"member": "bare Cu(111)", "note": "1s of O in OH, bonded to H, and to 3 Cu of the surface", "r²SCAN": 531.16, "RPBE": 531.17, "PBEsol": 531.29}, {"member": "bare Mo(110)", "note": "1s of O in OH, bonded to H, and to 3 Mo of the surface", "r²SCAN": 532.4, "RPBE": 532.36, "PBEsol": 532.51}, {"member": "bare Rh(111)", "note": "1s of O in OH, bonded to H, and to 3 Rh of the surface", "r²SCAN": 531.28, "RPBE": 531.31, "PBEsol": 531.46}, {"member": "bare W(110)", "note": "1s of O in OH, bonded to H, and to 3 W of the surface; its sort is unchecked against measurements", "r²SCAN": 532.71, "RPBE": 532.68, "PBEsol": 532.82}, {"member": "bare Ir(111)", "note": "1s of O in OH, bonded to H, and to 2 Ir of the surface", "r²SCAN": 530.66, "RPBE": 530.75, "PBEsol": 530.86}, {"member": "bare Pt(111)", "note": "1s of O in OH, bonded to H, and to 2 Pt of the surface", "r²SCAN": 530.41, "RPBE": 530.49, "PBEsol": 530.59}], "agreement": {"margin": 0.1, "all methods": {"on_each_member's_sign": {"agree": 8, "disagree": 0}, "on_each_pair's_order": {"agree": 28, "disagree": 0}}, "RPBE against r²SCAN": {"on_each_member's_sign": {"agree": 8, "disagree": 0}, "on_each_pair's_order": {"agree": 28, "disagree": 0}, "mean_difference": 0.005, "mean_absolute_difference_as_percent_of_the_mean_size": 0.0, "mean_absolute_difference_in_changes_between_members_as_percent_of_their_mean_size": 8.1}, "PBEsol against r²SCAN": {"on_each_member's_sign": {"agree": 8, "disagree": 0}, "on_each_pair's_order": {"agree": 28, "disagree": 0}, "mean_difference": 0.135, "mean_absolute_difference_as_percent_of_the_mean_size": 0.0, "mean_absolute_difference_in_changes_between_members_as_percent_of_their_mean_size": 7.3}}}, {"quantity": "shift from the substrate's own line, of a surface atom that the species has changed, in eV", "methods_and_checks": ["Plane-wave PAW DFT in VASP 6.6.1, as the difference of total energies with and without a core hole, corrected on a surface for the hole's periodic images. Each functional takes the same structure, which r²SCAN+rVV10 in our DFT code relaxed, mostly from a learned potential's proposal. Each element's binding energies are tied to one measured line, so the functionals' agreement on their size shows little, and it's their changes between members that test them. The runs have a frozen core, and on our test molecules r²SCAN's 2p shifts of Al, Si, P and S were on average 6 to 7% larger than all-electron PySCF's, by up to 0.6 eV, and some metals' were off by as large a share or more. A small shift whose initial- and final-state parts nearly cancel can be off by a larger one. A member with unlike atoms of an element gives the sort that its note names. Unless the quantity names an element, that atom can be of another element from one member to the next, as the one that binds comes first. Outside metals each face has its own zero, its vacuum level, so a change of binding energy between faces includes that of their potentials, and spectra wouldn't show it as it stands. Members can differ in their site and coverage, and their own records have the known errors."], "members": [{"member": "bare Al(111)", "note": "2p3/2 of surface Al bonded to 9 Al, and to O of the species; its sort is unchecked against measurements", "r²SCAN": 0.52, "RPBE": 0.52, "PBEsol": 0.52}, {"member": "bare Co(0001)", "note": "2p3/2 of surface Co bonded to 9 Co, and to O of the species; its own record has a doubt", "r²SCAN": -0.09, "RPBE": -0.15, "PBEsol": -0.16}, {"member": "bare Cu(111)", "note": "2p3/2 of surface Cu bonded to 9 Cu, and to O of the species", "r²SCAN": -0.42, "RPBE": -0.42, "PBEsol": -0.41}, {"member": "bare Mo(110)", "note": "3d5/2 of surface Mo bonded to 10 Mo, and to O of the species", "r²SCAN": -0.05, "RPBE": -0.08, "PBEsol": -0.07}, {"member": "bare Rh(111)", "note": "3d5/2 of surface Rh bonded to 9 Rh, and to O of the species", "r²SCAN": -0.31, "RPBE": -0.32, "PBEsol": -0.31}, {"member": "bare W(110)", "note": "4f7/2 of surface W bonded to 10 W, and to O of the species; its sort is unchecked against measurements", "r²SCAN": -0.03, "RPBE": -0.03, "PBEsol": -0.02}, {"member": "bare Ir(111)", "note": "4f7/2 of surface Ir bonded to 9 Ir, and to O of the species", "r²SCAN": -0.19, "RPBE": -0.19, "PBEsol": -0.18}, {"member": "bare Pt(111)", "note": "4f7/2 of surface Pt bonded to 9 Pt, and to O of the species", "r²SCAN": 0.07, "RPBE": 0.03, "PBEsol": 0.03}], "agreement": {"margin": 0.1, "all methods": {"on_each_member's_sign": {"agree": 4, "disagree": 0, "too_close_to_tell": 4}, "on_each_pair's_order": {"agree": 21, "disagree": 0, "too_close_to_tell": 7}}, "RPBE against r²SCAN": {"on_each_member's_sign": {"agree": 4, "disagree": 0, "too_close_to_tell": 4}, "on_each_pair's_order": {"agree": 22, "disagree": 0, "too_close_to_tell": 6}, "mean_difference": -0.0175, "mean_absolute_difference_as_percent_of_the_mean_size": 8.3, "mean_absolute_difference_in_changes_between_members_as_percent_of_their_mean_size": 8.0}, "PBEsol against r²SCAN": {"on_each_member's_sign": {"agree": 4, "disagree": 0, "too_close_to_tell": 4}, "on_each_pair's_order": {"agree": 21, "disagree": 0, "too_close_to_tell": 7}, "mean_difference": -0.0125, "mean_absolute_difference_as_percent_of_the_mean_size": 9.5, "mean_absolute_difference_in_changes_between_members_as_percent_of_their_mean_size": 10.0}}}]}